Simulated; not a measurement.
{"formula": "Ba3(PO4)2", "space_group": "R-3m", "property": "relaxed structure and formation energy", "method": {"name": "r²SCAN", "program": "dft", "known_error": "On oxides and halides in our tests, it missed measured formation enthalpies by 0.07 eV per atom and volumes by 1% on average. Its competing phases and elements may have used any of our builds. Put on one zero, their energies agreed within 0.13 meV per atom in nine of ten, but about one magnetic run in fifty ended in another state."}, "notes": ["A learned potential took the relaxation's first steps, and DFT finished it. No distortion of lower symmetry was looked for, except any that an order of spins or orbitals brings, so the crystal may be unstable against one.", "The hull is built from a list of measured and predicted phases of these elements, in the same method. Most of those were relaxed by a learned potential and then loosely by DFT, which in a few left the potential's cell as it was.", "A label such as Ba1 counts that element's sites, in the structure's order.", "The formation energy is relative to bcc Ba, black P (measured enthalpies usually start from red P or else from white P, which lies higher) and O₂ molecules.", "The gap in r²SCAN is typically 20 to 30% too narrow, by our tests."], "values": {"formation_energy_eV_per_atom": -3.151, "energy_above_hull_meV_per_atom": 0, "cohesive_energy_eV_per_atom": 5.89, "band_gap_eV": 5.94, "gap_is_direct": false, "least_direct_gap_eV": 5.97, "density_g_per_cm3": 5.22, "volume_Å3_per_atom": 14.73, "magnetic_order": "none", "dimensions_of_bonding": 3, "is_polar": false, "nearest_neighbours_Å": {"P–O": 1.54, "Ba–O": 2.65}, "neighbours": {"Ba1": "12 O (6 at 2.75 and 6 at 3.24 Å)", "Ba2": "10 O (1 at 2.65, 6 at 2.86 and 3 at 2.92 Å)", "P": "4 O (1 at 1.54 and 3 at 1.55 Å)", "O1": "1 P at 1.54 Å and 4 Ba (1 at 2.65 and 3 at 3.24 Å)", "O2": "1 P at 1.55 Å and 4 Ba (1 at 2.75, 2 at 2.86 and 1 at 2.92 Å)"}, "shortest_distances_of_other_pairs_Å": {"Ba–P": 3.41, "Ba–Ba": 3.7}, "lowest_mixture_of_other_formulas": [{"formula": "Ba5O(PO4)3", "space_group": "P6_3", "share_of_atoms": 0.824, "formation_energy_eV_per_atom": -3.028, "structure_is_from": "the Materials Project"}, {"formula": "Ba2P2O7", "space_group": "Pnma", "share_of_atoms": 0.166, "formation_energy_eV_per_atom": -3.018, "structure_is_from": "the Materials Project"}, {"formula": "Ba3P4", "space_group": "Fdd2", "share_of_atoms": 0.011, "formation_energy_eV_per_atom": -1.173, "structure_is_from": "the Materials Project"}], "energy_above_that_mixture_meV_per_atom": -144}, "measured": ["Measured at an unlisted temperature: a = 5.604 Å and c = 21.000 Å (Sugiyama and Tokonami, Mineralogical Journal 15, 141, 1990; COD 1544726). The relaxed volume is 0.6% larger. In the measured cell, the relaxed fractional coordinates put every atom within 0.01 Å of its measured place.", "The measured highest Raman-active phonon that isn't an LO mode is 1043 cm⁻¹, at room temperature, by Raman spectroscopy, on a powder (Zhai et al., Solid State Communications, 2011).", "Measured: density 5.25 g/cm³.", "Measured: formation enthalpy -998 kcal/mol (298 K).", "Measured: formation enthalpy -998 kcal/mol, or -3.329 eV/atom (298 K).", "Measured: volume 14.54 Å³/atom (diffraction).", "Measured: volume 14.64 Å³/atom (diffraction)."], "structure": {"cell": {"a": 5.613, "c": 21.063}, "sites": [["Ba", "3a", 0, 0, 0], ["Ba", "6c", 0, 0, 0.2088], ["P", "6c", 0, 0, 0.4075], ["O", "6c", 0, 0, 0.3345], ["O", "18h", 0.1501, 0.8499, 0.5674]], "relaxed_in": "r²SCAN", "before_relaxation": {"source": "a measured one from the Crystallography Open Database", "space_group": "R-3m", "cell": {"a": 5.604, "c": 21}, "sites": [["Ba", "3a", 0, 0, 0], ["Ba", "6c", 0, 0, 0.2086], ["P", "6c", 0, 0, 0.4075], ["O", "6c", 0, 0, 0.3341], ["O", "18h", 0.1502, 0.8498, 0.5676]]}}, "notes_on_the_results": {"notes": ["Through its 12 O, Ba1 shares faces with 8 Ba, and edges with 6 Ba and 6 P. Through its 10 O, Ba2 shares faces with 7 Ba, edges with 3 P, and corners with 6 Ba and 4 P. Through its 4 O, P shares edges with 6 Ba, and corners with 4 Ba.", "Learned potentials relaxed some other structures of this formula and put them higher, and DFT didn't calculate them. The nearest are in space groups P2_1/c and C2, and are estimated to lie about 125 and 150 meV per atom higher.", "The relaxed crystal is itself among the listed phases, one from the Materials Project, and the Materials Project or the COD lists a sample in its space group.", "No moments survive from a start with parallel spins.", "The band gap is indirect, from the zone-boundary point k = (0, 0, 1.5) to a point near k = (0.17, 0, 1.47). At their nearest, the two edges' k-points lie 0.22 Å⁻¹ apart. The least direct gap lies at a point near k = (0.12, 0, 1.4). Here k is in the reciprocal axes of the conventional cell."]}, "run_times": {"relaxation_and_ground_state": ["r²SCAN single point, 2 runs (13 atoms): 10 s (4×4×4 k-mesh, spin-polarised) and 12 s (196 k-points) on 4 vCPUs (AMD EPYC).", "r²SCAN relaxation (13 atoms, 4×4×4 k-mesh, 6 steps): 12 s on 4 vCPUs (AMD EPYC).", "r²SCAN single point with band energies, 2 runs (13 atoms, 4×4×4 k-mesh): 8 s (bands at 16 k-points) and 13 s (bands at 51 k-points) on 4 vCPUs.", "Together these used 3.7 vCPU-minutes."]}}